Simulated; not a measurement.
{"formula": "AgVWO6", "space_group": "P-31c", "property": "Bader charges", "method": {"name": "r²SCAN, with Bader's analysis of the density", "program": "our DFT code", "known_error": "In our tests on over 100 crystals, our DFT code's and VASP's mean charges of an element differed by 0.01 e in the median, and by about 0.3 e at most, in perchlorates, where our DFT code's match a calculation with all the electrons."}, "notes": ["A Bader charge is not an oxidation state: in a salt it's usually smaller, and in an alloy it also counts how the atoms share the space.", "Our own script averages the atoms' charges, and gives any maximum of the density on a bond between two like atoms of a non-metal or metalloid to those atoms.", "The values leave out spin–orbit coupling.", "The remaining notes are on the crystal's structure and ground state.", "r²SCAN puts Cu's and Ag's filled d levels too high, so such a compound's gap is typically 0.8 to 1.5 eV too narrow, and can close."], "values": {"mean_charges_e": {"Ag": 0.92, "V": 2.33, "W": 3.1, "O": -1.06}, "mean_basin_volumes_Å3": {"Ag": 16.8, "V": 6.2, "W": 8.7, "O": 12.9}}, "structure": {"cell": {"a": 5.041, "c": 9.904}, "sites": [["Ag", "2b", 0, 0, 0], ["V", "2c", "1/3", "2/3", 0.25], ["W", "2d", "2/3", "1/3", 0.25], ["O", "12i", 0.0057, 0.3834, 0.1431]], "relaxed_in": "r²SCAN", "starting_structure": "a calculated one from the Alexandria database"}, "ground_state": {"method": "r²SCAN", "program": "our DFT code", "energy_above_hull_meV_per_atom": 94, "magnetic_order": "none"}, "run_times": {"this_property": ["Our DFT code, r²SCAN single point with Bader charges (18 atoms, 256 k-points): 24 s on 4 vCPUs (AMD EPYC)."]}}